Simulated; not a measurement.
{"formula": "YTi2Pt2", "space_group": "I4/mmm", "property": "magnetic ground state among collinear orders", "method": {"name": "r²SCAN", "program": "dft", "known_error": "On metals with no moment on V to Ni or in an f shell in our tests, it told rightly whether a magnet has a net moment or is an antiferromagnet in 4 of 7, gave moments to 7 of 18 that have no magnetic order, and made weak magnets' moments several times too large. Its competing phases and elements may have used any of our builds. Put on one zero, their energies agreed within 0.13 meV per atom in nine of ten, but about one magnetic run in fifty ended in another state."}, "notes": ["The values leave out spin–orbit coupling."], "structure": {"cell": {"a": 4.328, "c": 10.568}, "sites": [["Y", "2a", 0, 0, 0], ["Ti", "4d", 0, 0.5, 0.25], ["Pt", "4e", 0, 0, 0.3761]], "relaxed_in": "r²SCAN", "starting_structure": "a calculated one from the Alexandria database"}, "values": {"magnetic_order": "none", "kind_of_order_is_decided_in_this_method": true, "net_moment_μB_per_formula_unit": 0.0}, "ground_state": {"method": "r²SCAN", "program": "dft", "energy_above_hull_meV_per_atom": 53}, "notes_on_the_results": {"notes": ["No lower state came from starting with parallel or opposed spins."]}}